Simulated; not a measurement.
{"formula": "BaAgP0.5Sb0.5", "space_group": "P6_3/mmc", "property": "random alloy", "of": {"alloy": "BaAgP1-xSbx", "x": 0.5}, "method": {"name": "r²SCAN+rVV10 on a special quasirandom cell of 90 atoms, at 0 K and without the entropy of mixing; the gap is HSE06's without spin–orbit coupling, self-consistent on one k-point, plus what a dense mesh adds in the end members, and with degenerate band edges averaged", "program": "The DFT code, and icet 4.0 for the arrangement", "known_error": "In our tests on 80 compounds of Cu or Ag, HSE06 missed the measured gap by 0.35 eV on average, and was usually too narrow; in 15 alloys, mostly of tetrahedral semiconductors, its bowing was 0.2 eV off on average."}, "notes": ["The distances are means over each shared site's 3 nearest atoms.", "The formation energy is relative to bcc Ba, fcc Ag, rhombohedral Sb and black P (measured enthalpies usually start from red P or else from white P, which lies higher)."], "structure": {"cell": {"a": 4.664, "c": 9.073}, "sites": [["Ba", "2a", 0, 0, 0], ["Ag", "2c", "1/3", "2/3", 0.25], [{"P": 0.5, "Sb": 0.5}, "2d", "1/3", "2/3", 0.75]], "relaxed_in": "r²SCAN+rVV10", "starting_structure": "one between the relaxed BaAgP and BaAgSb, both begun in the structure of BaAgP, which is a measured one from the Crystallography Open Database"}, "values": {"band_gap_eV": 0.66, "band_gap_with_spin_orbit_eV": null, "gap_type": "indirect", "valence_top_at": "Γ", "conduction_bottom_at": "M", "least_direct_gap_eV": 1.06, "bowing_at_this_x_eV": -0.13, "end_members_gaps_in_this_structure_eV": {"BaAgP": 0.75, "BaAgSb": 0.5}, "mixing_energy_meV_per_atom": 21.2, "interaction_parameter_eV_per_shared_site": 0.254, "formation_energy_eV_per_atom": -0.887, "density_g_per_cm3": 6.25, "volume_Å3_per_atom": 28.48, "volume_above_vegards_law_percent": 0.5, "mean_nearest_neighbour_distances_Å": {"Ag–P": 2.61, "Ag–Sb": 2.78}}, "ground_state": {"method": "r²SCAN+rVV10", "program": "dft", "energy_above_hull_meV_per_atom": 21}, "notes_on_the_results": {"notes": ["The gap with spin–orbit coupling has no value, since the coupling may have inverted r²SCAN+rVV10's bands, whose gap is 0.36 eV without it. Taken as it stands, the coupling's change of −0.09 eV would give 0.57 eV.", "The structure is the supercell's average, in BaAgP's symmetry, and the atoms lie up to 0.25 Å from its sites. A learned potential took the relaxation's first steps, and DFT finished it."]}, "run_times": {"this_property": ["r²SCAN+rVV10 single point, 3 runs (6 atoms): from 3 s (75 k-points, spin-polarised) to 11 s (405 k-points) on 4 vCPUs, summing to 21 s.", "r²SCAN+rVV10 relaxation (6 atoms, 196 k-points, 4 steps): 8 s on 4 vCPUs (Intel Xeon 6975P-C).", "r²SCAN+rVV10 single point with band energies, 2 runs (6 atoms, 196 k-points): 9 s (bands at 8 k-points) and 13 s (bands at 77 k-points) on 4 vCPUs (Intel Xeon Platinum 8259CL).", "The learned potential PET-MAD, first guess at the structure, which DFT may not use (6 atoms): 11 s on 4 vCPUs (AMD EPYC).", "r²SCAN+rVV10 single point, 6 runs (6 atoms): from 5 s (75 k-points, light settings) to 12 s (120 k-points) on 4 vCPUs (AMD EPYC), summing to 47 s.", "r²SCAN+rVV10 relaxation (6 atoms, 144 k-points, 5 steps): 12 s on 4 vCPUs (AMD EPYC).", "r²SCAN+rVV10 relaxation (90 atoms, 2×2×2 k-mesh, 4 steps): 95 s on 16 vCPUs (AMD EPYC).", "r²SCAN+rVV10 single point with band energies, 5 runs (6 atoms): from 6 s (15 k-points, bands at 2 k-points) to 16 s (196 k-points, bands at 84 k-points) on 4 vCPUs (AMD EPYC), summing to 48 s.", "r²SCAN+rVV10 single point with band energies (90 atoms, 1 k-point, bands at 4 k-points): 40 s on 16 vCPUs (AMD EPYC).", "The learned potential PET-MAD, relaxations of the shaken end members, with the choice of their supercell (90 atoms): 38 s on 4 vCPUs (AMD EPYC).", "HSE06 single point with band energies, 4 runs (6 atoms, bands at 2 k-points): from 20 s to 37 s (both of those: 108 k-points) on 16 vCPUs (AMD EPYC), summing to 1.8 min.", "icet and the learned potential PET-MAD, search for a special quasirandom structure, and its relaxation to start DFT from (90 atoms): 59 s on 4 vCPUs (AMD EPYC).", "r²SCAN+rVV10+SOC single point with band energies, 2 runs (6 atoms, 15 k-points, bands at 2 k-points): 9 to 13 s each on 4 vCPUs (AMD EPYC).", "r²SCAN+rVV10+SOC single point with band energies (90 atoms, 1 k-point, bands at 2 k-points): 2.3 min on 16 vCPUs (AMD EPYC).", "HSE06 single point with unfolded bands (90 atoms, 1 k-point, bands at 2 k-points): 25 min on 32 vCPUs (AMD EPYC).", "Together these used 16 vCPU-hours.", "Its runs, timed or not, include those on its pure end members."]}}